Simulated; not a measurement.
{"formula": "C19H16ClNO3", "space_group": "P2_1", "property": "spin–orbit splittings at the band edges", "method": {"name": "r²SCAN with spin–orbit coupling", "program": "dft", "known_error": "In our tests on 11 semiconductors with no atom heavier than tellurium, r²SCAN's split-off energies were typically 5% under the measured ones (in Carrier and Wei, arXiv:cond-mat/0403409), while its gaps are usually too narrow, and its spin splittings have had only one test against measurement (Sakano et al., arXiv:1205.3005)."}, "notes": ["The bands, and so the gap, were made self-consistent with spin–orbit coupling, with no atom moved.", "Coordinates of k are in the reciprocal axes of the conventional cell.", "The remaining notes are on the crystal's structure and ground state.", "In a crystal of molecules, the gap in r²SCAN+rVV10 was typically 35 to 45% narrower than by G₀W₀ in our tests."], "structure": {"cell": {"a": 11.062, "b": 6.2, "c": 12.587, "beta": 114.32}, "sites": [["C", "2a", 0.0216, 0, 0.173], ["C", "2a", 0.0316, 0.1578, 0.7686], ["C", "2a", 0.0728, 0.3623, 0.8163], ["C", "2a", 0.0986, 0.5885, 0.2641], ["C", "2a", 0.1521, 0.935, 0.2065], ["C", "2a", 0.158, 0.8135, 0.5583], ["C", "2a", 0.1885, 0.728, 0.25], ["C", "2a", 0.1815, 0.6249, 0.6218], ["C", "2a", 0.2155, 0.4387, 0.8595], ["C", "2a", 0.2593, 0.8981, 0.5325], ["C", "2a", 0.2775, 0.4601, 0.9934], ["C", "2a", 0.2906, 0.242, 0.0515], ["C", "2a", 0.2988, 0.291, 0.8219], ["C", "2a", 0.3054, 0.5217, 0.6606], ["C", "2a", 0.3371, 0.3321, 0.7351], ["C", "2a", 0.3511, 0.0893, 0.8903], ["C", "2a", 0.3781, 0.0911, 0.0177], ["C", "2a", 0.3808, 0.7951, 0.5642], ["C", "2a", 0.4024, 0.6056, 0.6272], ["H", "2a", -0.0069, 0.1618, 0.1387], ["H", "2a", 0.0631, 0.8942, 0.529], ["H", "2a", 0.1008, 0.0491, 0.7549], ["H", "2a", 0.13, 0.4314, 0.303], ["H", "2a", 0.102, 0.5554, 0.6395], ["H", "2a", 0.192, 0.1712, 0.0261], ["H", "2a", 0.2163, 0.5682, 0.0194], ["H", "2a", 0.2158, 0.5996, 0.824], ["H", "2a", 0.2254, 0.0439, 0.2008], ["H", "2a", 0.3343, 0.2622, 0.1462], ["H", "2a", 0.3753, 0.535, 0.0214], ["H", "2a", 0.377, 0.9251, 0.0465], ["H", "2a", 0.4066, 0.2183, 0.7252], ["H", "2a", 0.4559, 0.862, 0.5399], ["H", "2a", 0.4809, 0.1494, 0.062], ["H", "2a", 0.4965, 0.5226, 0.6527], ["O", "2a", 0.1291, 0.1912, 0.4436], ["O", "2a", 0.3255, 0.1742, 0.4455], ["O", "2a", 0.3772, 0.9312, 0.8453], ["N", "2a", 0.2366, 0.1008, 0.4695], ["Cl", "2a", 0.3514, 0.6438, 0.2893]], "relaxed_in": "r²SCAN+rVV10", "starting_structure": "a measured one from the Crystallography Open Database"}, "values": {"r²SCAN_gap_without_the_coupling_eV": 2.27, "r²SCAN_gap_with_the_coupling_eV": 2.27, "valence_top_at": "near k = (0.5, 0.25, −0.5)", "conduction_bottom_at": "near k = (0, 0.46, 0.5)", "valence_spin_splitting_meV": 2, "conduction_spin_splitting_meV": 0}, "ground_state": {"method": "r²SCAN+rVV10", "program": "dft", "energy_above_hull_meV_per_atom": 310, "magnetic_order": "none"}, "notes_on_the_results": {"notes": ["Without the coupling, neither edge is a threefold level that lies clear of the other bands, so no split-off energy is given.", "Spins at the valence edge: the band's two branches lie 2.0 meV apart. The edge is a valley away from the k-points at which time reversal makes them meet, so it has no linear coefficient.", "Spins at the conduction edge: the band's two branches lie within 1 meV of each other. The edge lies 0.042 Å⁻¹ from the zone-boundary point k = (0, 0.5, 0.5), where time reversal makes them meet, and 2.1 meV lower than the band there. That is more than the splitting, so the edge has been moved by something else, and no linear coefficient describes it.", "The remaining notes are on the crystal's structure and ground state.", "Its volume ends 6% smaller than in the measured structure from which it began. The calculation leaves out thermal and zero-point expansion."]}, "run_times": {"this_property": ["r²SCAN single point, 2 runs (80 atoms): 15 s (12 k-points) and 58 s (54 k-points) on 16 vCPUs (Intel Xeon).", "r²SCAN single point with band energies, 3 runs (80 atoms, 12 k-points): from 51 s (bands at 23 k-points) to 91 s (bands at 48 k-points) on 16 vCPUs (Intel Xeon), summing to 3.6 min.", "r²SCAN+SOC single point with band energies (80 atoms, 12 k-points, with a search for the band edges over many further k-points): 8.6 min on 16 vCPUs (Intel Xeon).", "Together these used 3.6 vCPU-hours."]}}